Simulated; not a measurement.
{"material": "amorphous SiO₂/largely crystalline HfO₂ with an oxide layer of 75% Ta and 25% P", "family": "dipole layers between amorphous silica and largely crystalline hafnia", "design": {"dopant": "Ta", "codopant": "P", "share": 25}, "added_cations_1e14_per_cm2": {"P": 1.81, "Ta": 5.44}, "method": "Learned potentials made this structure. NEP89 quenched the two films, and PET-MAD relaxed them, and then, with every mass set to 25 u, melted the middle of the stack at 5000 K, held it at 3200 K for 4.5 ps, cooled it to 1400 K in 9 ps and then to 100 K, and relaxed it. r²SCAN at 500 eV (PAW, Γ point, dipole correction) then relaxed it for up to 12 steps, towards 0.12 eV/Å. Atoms tagged 0 stayed where the potentials put them, and those tagged 2 moved as one body. The undoped stacks' and crystalline oxides' values were calculated beforehand in the DFT code, with the same PAW files. A threshold shift is the vacuum step of a blank, which is the same stack with a layer of HfO₂, less this stack's. In trials with P alone, no chain of bonds joined the silica to the hafnia in 3 of 16 cells. The shift of such a cell is that of two separate faces with the oxide between them, and not of a bonded gate stack.", "check_against_measurements": "This method missed its check: for six elements, differences between mean shifts were 0.32 V off, where 0.25 was allowed and predicting no change gives 0.44. That supports a large change's direction, and not its size. The other quantities are unchecked.", "limits": "There is no silicon channel, gate metal or fixed charge, and the layer was put at the interface by hand. The potentials have no explicit long-range electrostatics. PET-MAD's energies favour large dipoles more than r²SCAN's do, so it probably exaggerates differences between layers. The slab's free faces can set its gap. The melt's height is fixed by an assumed volume for each oxide, which the added thickness mostly repeats.", "note": "This is one small glass. Its step scatters from glass to glass by 0.6 to 1.2 V, depending on the layer, so only the mean of many is a prediction. A state's shares are as the DFT code divides it among the atoms, and another division would give other shares.", "zero_of_the_shifts": "The blank only adds HfO₂ to HfO₂, which should shift nothing, yet its vacuum step lies 0.26 ± 0.05 V from that of the stack with no layer, for an unknown cause. So the zero of these shifts is unsure by about that much, and those from the blank were mostly more negative than the measured ones. This layer's mean shift is negative from the blank and positive from the stack with no layer, so the calculation doesn't show which way it moves a threshold.", "threshold_shift_of_all_cells_V": {"mean": -0.209, "standard_error": 0.077, "cells": 125, "mean_from_the_stack_with_no_layer": 0.042}, "r2SCAN": {"vacuum_step_hafnia_less_silica_eV": -0.513, "slab_gap_eV": 4.013, "highest_filled_state_shares": {"O": 0.96, "Si": 0.0, "Hf": 0.03, "Ta": 0.01, "P": 0.0}, "lowest_empty_state_shares": {"O": 0.37, "Si": 0.0, "Hf": 0.27, "Ta": 0.36, "P": 0.0}, "threshold_shift_V": -1.147, "largest_force_left_eV_per_angstrom": 0.036, "dopants": {"P": {"effective_coordination_number": 3.95, "oxygen_bond_angstrom": 1.533, "share_of_its_oxygens_on_Si": 0.25, "share_of_its_oxygens_on_Hf": 0.38}, "Ta": {"effective_coordination_number": 5.01, "oxygen_bond_angstrom": 1.94, "share_of_its_oxygens_on_Si": 0.1, "share_of_its_oxygens_on_Hf": 0.77}}, "Si_O_Si_bridges": 45, "oxygens_on_one_Si": 6, "O_O_bonds": 0}, "structure_from_the_learned_potentials": {"cell_angstrom": [10.5, 10.5, 30.0], "elements": "O O O O O O Si O O O O Si O Si O O O O O O Si Si O O O Si O O Si Si O O Si O O O Si Si O O O Si O Si O Si O O O O O Si Si Si O O Si Si O Si O Si O Si O O O Si O O O Si O Hf Hf O O Hf O Hf Hf O O Hf O O Hf O O O O O Hf Hf Hf O O O O O O Hf O Hf O O O Hf O Hf O Hf Hf Hf O O Hf O O O O O O Hf O O O O O O O O Hf O O O Hf Hf O O Hf Hf O O O Ta O Ta Ta Ta O O O O O O O O P Ta O O O O O Ta O O O O P O", "tags": "0111001010010010101010111001010000101100101101000110011100100100110111011222112211222222211111112221222212221112211111212111122211211221212221111111111111111111111111111111", "positions_angstrom": [[5.513, 0.102, 5.601], [9.629, 0.611, 9.82], [0.49, 6.303, 12.987], [6.686, 7.158, 10.14], [1.048, 9.253, 6.365], [4.401, 6.578, 8.49], [4.32, 3.692, 9.702], [0.268, 1.223, 5.56], [5.938, 1.28, 12.515], [9.171, 1.807, 7.546], [7.974, 6.078, 5.432], [4.936, 2.52, 12.391], [6.774, 4.021, 6.41], [9.333, 6.546, 8.174], [8.205, 0.35, 12.082], [2.059, 8.61, 8.678], [8.85, 8.805, 10.657], [5.366, 3.629, 8.492], [9.278, 6.487, 9.763], [2.837, 3.448, 9.052], [5.3, 7.596, 9.401], [8.251, 4.642, 6.211], [4.458, 5.061, 10.578], [8.336, 6.704, 12.164], [5.467, 2.982, 17.045], [6.03, 10.327, 8.615], [4.247, 4.987, 6.447], [6.349, 0.059, 10.204], [10.263, 1.562, 8.699], [2.581, 8.421, 10.218], [8.074, 7.434, 7.619], [4.642, 2.486, 6.193], [9.298, 1.867, 5.926], [9.106, 3.44, 5.489], [0.11, 10.494, 12.162], [2.879, 0.58, 6.1], [6.624, 0.009, 11.816], [1.635, 5.902, 11.931], [4.71, 0.629, 8.075], [7.489, 8.835, 5.505], [2.988, 1.383, 15.752], [4.408, 0.924, 6.485], [1.834, 7.172, 10.919], [1.667, 0.471, 11.913], [7.22, 0.104, 7.562], [4.531, 5.331, 12.187], [5.75, 8.758, 8.378], [9.016, 5.047, 7.6], [2.831, 7.26, 6.544], [1.789, 1.918, 11.192], [2.314, 9.825, 11.003], [1.318, 0.357, 6.481], [1.547, 7.996, 7.271], [1.596, 3.229, 10.174], [3.021, 5.54, 12.72], [1.348, 4.561, 11.044], [7.268, 7.373, 6.186], [4.265, 6.544, 6.867], [6.396, 9.043, 12.494], [5.257, 3.793, 6.879], [1.049, 0.831, 8.017], [6.156, 7.686, 13.398], [5.643, 7.14, 6.225], [7.098, 10.354, 5.95], [4.512, 2.52, 10.827], [4.186, 8.222, 10.404], [0.276, 7.023, 7.554], [9.359, 10.245, 11.116], [5.34, 6.66, 12.495], [0.246, 2.947, 9.353], [8.124, 0.929, 5.288], [8.226, 7.286, 10.698], [0.267, 10.486, 19.589], [0.387, 1.923, 24.281], [0.388, 7.178, 24.279], [5.64, 3.076, 24.703], [7.462, 0.236, 14.805], [4.102, 1.583, 17.662], [9.141, 8.328, 24.704], [9.138, 9.763, 23.176], [0.261, 1.834, 20.43], [8.817, 1.742, 20.754], [2.132, 8.326, 24.706], [7.387, 7.179, 24.284], [7.387, 0.674, 22.695], [3.887, 0.674, 22.693], [2.138, 4.512, 23.183], [5.638, 8.327, 24.712], [9.138, 5.885, 24.653], [4.27, 5.312, 18.761], [5.526, 10.075, 20.849], [7.686, 9.922, 19.372], [6.097, 9.762, 15.75], [1.623, 8.874, 19.242], [7.02, 1.128, 20.174], [9.847, 5.743, 18.506], [7.391, 3.4, 22.888], [3.888, 5.925, 22.698], [0.391, 5.917, 22.7], [3.109, 0.139, 18.836], [0.389, 3.391, 22.89], [3.887, 7.176, 24.284], [5.635, 0.636, 24.65], [2.136, 9.761, 23.174], [5.747, 7.198, 20.697], [0.388, 8.641, 22.881], [2.14, 5.884, 24.654], [5.639, 4.516, 23.178], [7.677, 1.636, 18.213], [7.236, 5.62, 20.517], [5.589, 4.65, 21.129], [5.637, 9.764, 23.18], [9.141, 4.514, 23.182], [6.107, 8.542, 19.304], [0.544, 7.589, 20.237], [9.072, 5.004, 21.131], [9.334, 0.123, 14.376], [5.016, 1.777, 19.619], [2.136, 3.073, 24.711], [7.289, 4.037, 19.246], [3.888, 3.399, 22.893], [2.43, 9.717, 21.069], [7.623, 7.133, 19.1], [4.0, 5.941, 20.599], [3.23, 7.52, 19.6], [9.136, 0.633, 24.648], [3.888, 8.647, 22.895], [0.387, 0.667, 22.696], [0.564, 3.755, 19.733], [2.214, 5.084, 21.093], [7.386, 5.926, 22.7], [9.911, 8.639, 18.016], [9.347, 0.23, 18.099], [9.138, 3.075, 24.708], [5.636, 5.885, 24.652], [10.339, 2.021, 18.276], [7.388, 1.93, 24.277], [0.363, 5.696, 20.502], [7.387, 8.648, 22.893], [2.136, 0.631, 24.646], [3.887, 1.926, 24.279], [6.04, 6.689, 16.181], [7.308, 5.358, 16.923], [9.497, 8.622, 13.873], [0.218, 3.67, 15.987], [3.612, 0.691, 20.615], [5.395, 0.072, 17.339], [8.997, 7.105, 17.586], [9.33, 6.746, 13.893], [3.297, 6.597, 17.663], [1.778, 5.388, 17.75], [2.214, 0.403, 13.48], [2.504, 2.804, 17.888], [3.766, 2.232, 13.498], [4.18, 6.023, 16.066], [2.176, 8.13, 17.437], [9.559, 6.734, 15.796], [5.113, 7.742, 17.713], [3.405, 0.976, 14.37], [0.935, 3.691, 17.84], [5.317, 8.145, 14.727], [5.336, 4.039, 12.789], [4.557, 0.018, 14.441], [7.336, 8.338, 16.678], [2.299, 1.951, 20.883], [7.178, 3.441, 17.495], [9.816, 2.164, 14.152], [8.33, 3.042, 15.942], [9.858, 0.13, 16.206], [7.252, 6.846, 14.314], [9.527, 3.401, 15.019], [9.22, 4.623, 14.175]]}, "structure_after_r2SCAN": {"cell_angstrom": [10.5, 10.5, 30.0], "elements": "O O O O O O Si O O O O Si O Si O O O O O O Si Si O O O Si O O Si Si O O Si O O O Si Si O O O Si O Si O Si O O O O O Si Si Si O O Si Si O Si O Si O Si O O O Si O O O Si O Hf Hf O O Hf O Hf Hf O O Hf O O Hf O O O O O Hf Hf Hf O O O O O O Hf O Hf O O O Hf O Hf O Hf Hf Hf O O Hf O O O O O O Hf O O O O O O O O Hf O O O Hf Hf O O Hf Hf O O O Ta O Ta Ta Ta O O O O O O O O P Ta O O O O O Ta O O O O P O", "tags": "0111001010010010101010111001010000101100101101000110011100100100110111011222112211222222211111112221222212221112211111212111122211211221212221111111111111111111111111111111", "positions_angstrom": [[5.513, 0.102, 5.601], [9.594, 0.611, 9.789], [0.42, 6.321, 12.972], [6.663, 7.126, 10.098], [1.048, 9.253, 6.365], [4.401, 6.578, 8.49], [4.312, 3.699, 9.696], [0.268, 1.223, 5.56], [5.925, 1.335, 12.516], [9.171, 1.807, 7.546], [7.974, 6.078, 5.432], [4.915, 2.563, 12.379], [6.774, 4.021, 6.41], [9.333, 6.546, 8.174], [8.173, 0.369, 12.053], [2.059, 8.61, 8.678], [8.785, 8.814, 10.612], [5.366, 3.629, 8.492], [9.271, 6.49, 9.758], [2.837, 3.448, 9.052], [5.281, 7.603, 9.4], [8.251, 4.642, 6.211], [4.42, 5.072, 10.56], [8.252, 6.703, 12.123], [5.224, 3.067, 16.868], [6.03, 10.327, 8.615], [4.247, 4.987, 6.447], [6.332, 0.109, 10.187], [10.263, 1.562, 8.699], [2.566, 8.453, 10.224], [8.074, 7.434, 7.619], [4.642, 2.486, 6.193], [9.298, 1.867, 5.926], [9.106, 3.44, 5.489], [0.079, 10.48, 12.09], [2.879, 0.58, 6.1], [6.588, 0.062, 11.798], [1.583, 5.939, 11.929], [4.71, 0.629, 8.075], [7.489, 8.835, 5.505], [2.829, 1.474, 15.655], [4.408, 0.924, 6.485], [1.8, 7.23, 10.942], [1.611, 0.503, 11.853], [7.22, 0.104, 7.562], [4.482, 5.359, 12.164], [5.75, 8.758, 8.378], [9.016, 5.047, 7.6], [2.831, 7.26, 6.544], [1.741, 1.958, 11.16], [2.322, 9.883, 10.958], [1.318, 0.357, 6.481], [1.547, 7.996, 7.271], [1.57, 3.27, 10.151], [2.974, 5.563, 12.701], [1.318, 4.614, 10.998], [7.268, 7.373, 6.186], [4.265, 6.544, 6.867], [6.328, 9.086, 12.419], [5.257, 3.793, 6.879], [1.049, 0.831, 8.017], [6.065, 7.75, 13.335], [5.643, 7.14, 6.225], [7.098, 10.354, 5.95], [4.519, 2.534, 10.811], [4.169, 8.24, 10.39], [0.276, 7.023, 7.554], [9.315, 10.242, 11.086], [5.282, 6.7, 12.428], [0.23, 2.968, 9.316], [8.124, 0.929, 5.288], [8.19, 7.287, 10.666], [-0.023, 10.607, 19.476], [0.024, 2.068, 24.145], [0.025, 7.323, 24.143], [5.277, 3.222, 24.567], [7.291, 0.219, 14.749], [3.864, 1.69, 17.569], [8.778, 8.473, 24.568], [8.775, 9.908, 23.039], [-0.048, 1.962, 20.323], [8.506, 1.802, 20.615], [1.769, 8.471, 24.569], [7.024, 7.325, 24.148], [7.024, 0.819, 22.559], [3.524, 0.819, 22.557], [1.775, 4.658, 23.046], [5.275, 8.473, 24.576], [8.775, 6.031, 24.517], [3.941, 5.438, 18.632], [5.187, 10.203, 20.718], [7.376, 10.023, 19.274], [5.88, 9.815, 15.703], [1.323, 8.99, 19.087], [6.698, 1.228, 20.071], [9.531, 5.841, 18.409], [7.028, 3.545, 22.752], [3.524, 6.07, 22.561], [0.028, 6.062, 22.564], [2.811, 0.255, 18.695], [0.026, 3.536, 22.754], [3.524, 7.321, 24.148], [5.272, 0.781, 24.513], [1.773, 9.906, 23.038], [5.411, 7.332, 20.552], [0.024, 8.786, 22.745], [1.777, 6.029, 24.518], [5.276, 4.662, 23.042], [7.386, 1.727, 18.092], [6.888, 5.733, 20.382], [5.227, 4.799, 20.994], [5.274, 9.91, 23.044], [8.778, 4.66, 23.046], [5.789, 8.66, 19.167], [0.29, 7.688, 20.098], [8.717, 5.125, 20.995], [9.166, 0.157, 14.337], [4.705, 1.906, 19.508], [1.772, 3.218, 24.575], [6.935, 4.127, 19.122], [3.525, 3.544, 22.757], [2.098, 9.84, 20.928], [7.309, 7.24, 18.988], [3.653, 6.09, 20.462], [2.957, 7.685, 19.422], [8.773, 0.778, 24.512], [3.525, 8.793, 22.759], [0.024, 0.812, 22.56], [0.25, 3.87, 19.604], [1.871, 5.226, 20.952], [7.023, 6.072, 22.564], [9.615, 8.737, 17.939], [9.055, 0.336, 18.028], [8.775, 3.221, 24.572], [5.273, 6.031, 24.516], [10.05, 2.129, 18.161], [7.025, 2.075, 24.141], [0.021, 5.808, 20.375], [7.024, 8.793, 22.757], [1.773, 0.776, 24.51], [3.524, 2.071, 24.142], [5.761, 6.744, 16.072], [7.058, 5.444, 16.803], [9.392, 8.67, 13.783], [0.002, 3.708, 15.859], [3.279, 0.804, 20.488], [5.145, 0.132, 17.285], [8.702, 7.21, 17.488], [9.229, 6.792, 13.85], [2.986, 6.708, 17.503], [1.478, 5.492, 17.61], [2.11, 0.466, 13.422], [2.244, 2.886, 17.787], [3.686, 2.287, 13.418], [3.895, 6.117, 15.921], [1.862, 8.237, 17.268], [9.39, 6.789, 15.74], [4.84, 7.832, 17.546], [3.284, 1.053, 14.295], [0.674, 3.768, 17.721], [5.148, 8.204, 14.609], [5.302, 4.082, 12.782], [4.425, 0.088, 14.366], [7.099, 8.389, 16.597], [1.972, 2.071, 20.76], [6.921, 3.523, 17.373], [9.595, 2.197, 14.049], [8.093, 3.12, 15.819], [9.659, 0.197, 16.158], [7.15, 6.944, 14.266], [9.305, 3.445, 14.906], [9.028, 4.668, 14.057]]}, "run_times": ["melt and quench of 2 cells with the learned potential PET-MAD, 64 runs (172 atoms): 3,131 to 8,071 s each on 4 vCPUs (AMD EPYC).", "r²SCAN relaxation, 128 runs (172 atoms): 114 to 1,486 s each on 16 vCPUs (AMD EPYC, Intel Xeon).", "HSE06 single point, 4 runs (172 atoms): 612 to 1,026 s each on 16 vCPUs (AMD EPYC, Intel Xeon)."]}